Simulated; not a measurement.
{"formula": "Ti2Sn3O10", "space_group": "Cmm2", "property": "elastic stiffness", "method": {"name": "r²SCAN, from the stresses under strains of about 1% with the atoms relaxed, at 0 K", "program": "dft", "known_error": "In our tests of r²SCAN on semiconductors and insulators without moments, the bulk modulus was typically 6% from the measured one (167 crystals), and the shear modulus 4%, mostly too high (57)."}, "notes": ["The constants are the independent ones, in Voigt's notation, with x along a and y in the plane of a and b.", "The first three moduli are a polycrystal's, as Hill's means of Reuss's and Voigt's bounds, and they give the sound speeds and the Debye temperature. The hydrostatic bulk modulus is a single crystal's, in the limit of zero pressure. The minimum conductivity is Cahill's estimate of what vibrations alone would carry in the same solid fully disordered, at high temperature, and isn't the crystal's.", "An elastically stable crystal can still have unstable vibrations.", "The values leave out spin–orbit coupling.", "The remaining notes are on the crystal's structure and ground state.", "The gap in r²SCAN is typically 20 to 30% too narrow, by our tests."], "structure": {"cell": {"a": 6.634, "b": 6.643, "c": 15.552}, "sites": [["Ti", "2a", 0, 0, 0], ["Ti", "2a", 0, 0, 0.1942], ["Ti", "2a", 0, 0, 0.5923], ["Ti", "2b", 0, 0.5, 0.4989], ["Sn", "2a", 0, 0, 0.3975], ["Sn", "2a", 0, 0, 0.7962], ["Sn", "2b", 0, 0.5, 0.0977], ["Sn", "2b", 0, 0.5, 0.2973], ["Sn", "2b", 0, 0.5, 0.692], ["Sn", "2b", 0, 0.5, 0.8984], ["O", "4d", 0.297, 0, 0.1965], ["O", "4d", 0.2971, 0, 0.9987], ["O", "4d", 0.3008, 0, 0.5899], ["O", "4d", 0.3058, 0, 0.7954], ["O", "4d", 0.3085, 0, 0.4012], ["O", "4e", 0, 0.1869, 0.0973], ["O", "4e", 0, 0.1912, 0.2928], ["O", "4e", 0, 0.191, 0.6906], ["O", "4e", 0, 0.1909, 0.9018], ["O", "4e", 0, 0.1989, 0.5008]], "relaxed_in": "r²SCAN", "starting_structure": "a calculated one from the Materials Project"}, "values": {"bulk_modulus_GPa": 218, "shear_modulus_GPa": 105, "young_modulus_GPa": 271, "poisson_ratio": 0.29, "elastically_stable": true, "elastic_constants_GPa": {"C11": 448, "C12": 14.7, "C13": 161, "C22": 437, "C23": 154, "C33": 449, "C44": 99.8, "C55": 114, "C66": 44.0}, "density_g_per_cm3": 5.93, "hydrostatic_bulk_modulus_GPa": 215, "bulk_modulus_bounds_GPa": [215, 221], "shear_modulus_bounds_GPa": [91.3, 118], "universal_anisotropy_index": 1.5, "bulk_over_shear_modulus": 2.08, "young_moduli_along_x_y_z_GPa": [385, 380, 340], "linear_compressibilities_along_x_y_z_per_TPa": [1.84, 1.9, 0.91], "longitudinal_sound_speed_km_per_s": 7.77, "transverse_sound_speed_km_per_s": 4.21, "mean_sound_speed_km_per_s": 4.69, "debye_temperature_K": 620, "minimum_lattice_thermal_conductivity_W_per_m_K": 1.8}, "ground_state": {"method": "r²SCAN", "program": "dft", "energy_above_hull_meV_per_atom": 32, "magnetic_order": "none"}, "run_times": {"this_property": ["r²SCAN relaxation in a fixed cell for the elastic constants, 6 runs (30 atoms, 50 k-points): from 49 s (7 steps) to 85 s (5 steps) on 16 vCPUs (Intel Xeon), summing to 6.4 min.", "r²SCAN relaxation in a fixed cell for the elastic constants (30 atoms, 50 k-points, 3 steps): 87 s on 4 vCPUs (Intel Xeon 6975P-C).", "Together these used 1.8 vCPU-hours."]}}